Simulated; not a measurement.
{"formula": "YOF", "space_group": "R-3m", "property": "a dopant's or impurity's charge states, levels and formation energy", "of": {"defect": "interstitial Pt"}, "series": ["Guests between the atoms in YOF (R-3m)", "Pt between the atoms in different crystals"], "results": {"r²SCAN": {"method": {"name": "r²SCAN supercell at one k-point, searched from several starting structures in PBEsol, corrected for its size, and set against HSE06's band edges, with the energies of the states that are stable or nearly so from a larger supercell of 132 atoms", "program": "VASP 6.6.1 for the supercells and the alignment of the band edges, and our DFT code for the host's permittivities, gap in HSE06 and competing phases, with our own scripts for the search, the relaxations and the size correction", "known_error": "As it's run here, against 10 measured levels of interstitials (all in Si or Ge), this method was 0.08 eV off on average, or 7% of the gap (18% at worst), where guessing mid-gap is 27% off. Any that it didn't find in the gap (2) count as at its edge. That passed our mark. As it's run here, against 33 measured levels of 4d and 5d metals on a site (21 in Si or Ge), this method was 0.18 eV off on average, or 14% of the gap (35% at worst), and mostly too high, where guessing mid-gap is 26% off. Any that it didn't find in the gap (5) count as at its edge. That passed our mark. The tests of the method as it's run here weren't blind: the calculation, and our rules for which values count, were refined after results on those cases had been seen, though nothing was fitted to them. Formation energies were checked only for 8 interstitial 3d metals in Si, and were 0.43 eV (16%) from measured ones on average, and mostly too low.", "formation_energies": "They are VASP's, all lowered by 0.10 eV, which is our DFT code's difference from it on single points at a charge of 0, each with its own elements. That is because VASP's PAW files here are lighter. At a charge of +4 the shifted energy still lies about 0.12 eV above our DFT code's."}, "values": {"host_band_gap_in_HSE06_eV": 6.64, "stable_charges": [4, 3, 2, 0], "further_charges_may_be_stable": true, "transition_levels": [{"charges": "+4/+3", "above_valence_band_eV": 1.69, "below_conduction_band_eV": 4.95}, {"charges": "+3/+2", "above_valence_band_eV": 1.75, "below_conduction_band_eV": 4.88}, {"charges": "+2/0", "above_valence_band_eV": 3.01, "below_conduction_band_eV": 3.63}], "formation_energy_with_fermi_level_at_valence_band_top_eV": {"+4": -3.67, "+3": -1.99, "+2": -0.23, "+1": 3.01, "0": 5.78}, "formation_energy_with_fermi_level_in_mid_gap_eV": 5.78, "growth_for_these_energies": {"favours_the_defect": "most", "chemical_potentials_from_elements_at_0_K_eV": {"Pt": 0.0}, "in_equilibrium_with": ["elemental Pt"]}, "unpaired_electrons": {"+4": 0, "+3": 1, "+2": 0, "0": 0}, "capture_of_a_carrier": {"charge_before": 2, "captures": "electron", "zero_phonon_line_eV": 3.4, "relaxation_energy_eV": 1.74, "mean_phonon_energy_meV": null, "huang_rhys_factor": null, "classical_barrier_to_nonradiative_capture_eV": null, "emission_peak_if_radiative_eV": 1.66, "emission_width_at_300_K_eV": 0.84}}, "bader_charges": {"method": "Bader's partition of r²SCAN's density in our DFT code, on VASP's structures and spins, in units of e. They are usually much smaller than formal charges.", "by_the_cell's_charge": {"+4": {"guest": 1.32, "nearest_neighbours": [{"element": "O", "count": 6, "mean_charge": -1.21, "in_the_perfect_crystal": -1.44}]}, "+3": {"guest": 0.99, "nearest_neighbours": [{"element": "O", "count": 6, "mean_charge": -1.26, "in_the_perfect_crystal": -1.44}]}, "+2": {"guest": 0.7, "nearest_neighbours": [{"element": "O", "count": 4, "mean_charge": -1.27, "in_the_perfect_crystal": -1.44}]}, "0": {"guest": -0.07, "nearest_neighbours": [{"element": "O", "count": 2, "mean_charge": -1.33, "in_the_perfect_crystal": -1.44}]}}}, "second_code": {"method": "Our DFT code repeated the stable states in r²SCAN as single points on VASP's structures and spins, with its own PAW files and its own energies of the elements. It then searched each for a lower electronic state, with the spin free and the atoms held. The structures, the band edges, any change in a larger supercell and any hydrogen-like estimate are taken from the first calculation, so those aren't checked.", "levels_above_valence_band": {"(+4/+3)": {"VASP_eV": 1.69, "dft_eV": 1.75, "difference_as_percent_of_the_gap": 0.9}, "(+3/+2)": {"VASP_eV": 1.75, "dft_eV": 1.77, "difference_as_percent_of_the_gap": 0.2}, "(+2/0)": {"VASP_eV": 3.01, "dft_eV": 3.03, "difference_as_percent_of_the_gap": 0.4}}, "formation_energy_from_the_elements_in_mid_gap": {"VASP_eV": 5.89, "dft_eV": 5.78, "difference_as_percent": -1.7}, "search_by_charge": {"+4": "It found no state more than 0.05 eV lower.", "+3": "It found no state more than 0.05 eV lower.", "+2": "It found no state more than 0.05 eV lower.", "0": "It found no state more than 0.05 eV lower."}}, "g0w0": {"method": "Our DFT code ran G₀W₀ from r²SCAN, without spin–orbit coupling, on the host's own cell, with a k-mesh of 8×8×4, and on the defect's closed shells, with the supercell's 66 sites and one k-point. A closed shell's quasiparticle gives the level with the atoms held, and our own code corrects that for the cell's size, taking its charge as a point. VASP's energy of the relaxation that follows is added where an electron leaves, and subtracted where one arrives. A level that takes several electrons at once is the mean of its steps. These levels weren't converged in the cell's size or checked against measurements, and a d or f level can depend strongly on the functional from which G₀W₀ starts.", "host's_gap_eV": 7.62, "levels": {"(+4/+3)": {"r²SCAN's_level_as_percent_of_HSE06's_gap": 25, "no_value_in_G₀W₀": "A run gave no result."}, "(+3/+2)": {"r²SCAN's_level_as_percent_of_HSE06's_gap": 26, "G₀W₀'s_level_above_its_valence_band_eV": 2.02, "as_percent_of_its_gap": 26, "steps": [{"from_charge": 2, "to_charge": 3, "G₀W₀'s_level_with_the_atoms_held_eV": 0.83, "r²SCAN's_relaxation_energy_eV": 1.15, "change_in_a_larger_supercell_eV": 0.03}]}, "(+2/0)": {"r²SCAN's_level_as_percent_of_HSE06's_gap": 45, "G₀W₀'s_level_above_its_valence_band_eV": 3.32, "as_percent_of_its_gap": 44, "steps": [{"from_charge": 2, "to_charge": 1, "G₀W₀'s_level_with_the_atoms_held_eV": 5.12, "r²SCAN's_relaxation_energy_eV": 1.74, "change_in_a_larger_supercell_eV": 0.12}, {"from_charge": 0, "to_charge": 1, "G₀W₀'s_level_with_the_atoms_held_eV": 1.97, "r²SCAN's_relaxation_energy_eV": 1.17, "change_in_a_larger_supercell_eV": 0.01}]}}}}, "HSE06": {"method": {"name": "HSE06 supercell at one k-point, with the atoms relaxed from where r²SCAN left them after a search in PBEsol, and corrected for its size, with r²SCAN's changes of energy in a larger supercell of 132 atoms", "program": "Our DFT code, after the semilocal runs in VASP 6.6.1, with our own scripts for the search, the relaxations and the size correction", "known_error": "As it's run here, against 9 measured levels of interstitials (all in Si or Ge), this method was 0.13 eV off on average, or 12% of the gap (28% at worst), where guessing mid-gap is 26% off. Any that it didn't find in the gap (2) count as at its edge. That missed our pass mark, since it lacked over a fifth of the levels. It gave no value for 1 more. As it's run here, against 33 measured levels of 4d and 5d metals on a site (21 in Si or Ge), this method was 0.12 eV off on average, or 10% of the gap (32% at worst), and mostly too high, where guessing mid-gap is 26% off. Any that it didn't find in the gap (6) count as at its edge. That passed our mark. The tests of the method as it's run here weren't blind: the calculation, and our rules for which values count, were refined after results on those cases had been seen, though nothing was fitted to them."}, "values": {"host_band_gap_eV": 6.64, "stable_charges": [4, 2, 0], "further_charges_may_be_stable": true, "transition_levels": [{"charges": "+4/+2", "above_valence_band_eV": 1.76, "below_conduction_band_eV": 4.88}, {"charges": "+2/0", "above_valence_band_eV": 3.11, "below_conduction_band_eV": 3.53}]}}, "DD-RSH-CAM": {"method": {"name": "DD-RSH-CAM supercell at one k-point, with the atoms relaxed from where r²SCAN left them after a search in PBEsol, and corrected for its size, with r²SCAN's changes of energy in a larger supercell of 132 atoms", "program": "Our DFT code, after the semilocal runs in VASP 6.6.1, with our own scripts for the search, the relaxations and the size correction", "known_error": "As it's run here, against 9 measured levels of interstitials (all in Si or Ge), this method was 0.23 eV off on average, or 20% of the gap (54% at worst), and mostly too high, where guessing mid-gap is 26% off. Any that it didn't find in the gap (2) count as at its edge. That missed our pass mark, since it lacked over a fifth of the levels. It gave no value for 1 more. As it's run here, against 31 measured levels of 4d and 5d metals on a site (21 in Si or Ge), this method was 0.17 eV off on average, or 13% of the gap (32% at worst), and mostly too high, where guessing mid-gap is 25% off. Any that it didn't find in the gap (6) count as at its edge. That passed our mark. It gave no value for 2 more. The tests of the method as it's run here weren't blind: the calculation, and our rules for which values count, were refined after results on those cases had been seen, though nothing was fitted to them."}, "values": {"host_band_gap_eV": 8.52, "stable_charges": [4, 2, 0], "further_charges_may_be_stable": true, "transition_levels": [{"charges": "+4/+2", "above_valence_band_eV": 2.86, "below_conduction_band_eV": 5.67}, {"charges": "+2/0", "above_valence_band_eV": 4.31, "below_conduction_band_eV": 4.21}]}}}, "agreement": "The functionals r²SCAN, HSE06 and DD-RSH-CAM agree that this defect can turn positive (a donor level), but not on its charges: in r²SCAN it is stable at a charge of +4, +3, +2 and 0; in HSE06 and DD-RSH-CAM at +4, +2 and 0. A level counts here however deep it is, and needn't dope the crystal. Further charges may be stable in each. Of the levels that can be compared, (+4/+2) differs most: HSE06 and DD-RSH-CAM put it 27% and 34% of the way up their gaps, and differ by 7% of the gap. These results aren't independent: the hybrids start from r²SCAN's structures and spins, or from each other's, and try no other charge, and r²SCAN takes HSE06's band edges.", "formation_energy_from_the_elements_in_mid_gap": {"about": "The guest comes from its element at 0 K, and any atom that it replaces returns to its own, so no compound limits their chemical potentials. The Fermi level is in the middle of HSE06's gap, and each method has its own lowest charge there. The elements have r²SCAN's structures and magnetic orders in each method, but for weak moments and moves worth under 0.05 eV, and any change that r²SCAN found in a larger supercell is added in each. Unless it's noted otherwise, the r²SCAN and rev-vdW-DF2 values are VASP's, shifted by our DFT code's difference from it on single points in r²SCAN. The HSE06 value comes from the same code and supercells as its levels, with no dispersion forces. The rev-vdW-DF2 value comes from single points in VASP on r²SCAN's structures and spins, at each charge within 0.5 eV of the lowest in r²SCAN. HSE06's and rev-vdW-DF2's formation energies haven't been checked against measurements. HSE06's value rests on elemental Pt, and a hybrid is poorly suited to a metal with partly filled d bands.", "r²SCAN": {"program": "VASP, shifted towards our DFT code", "charge": 0, "energy_eV": 5.78}, "HSE06": {"program": "our DFT code", "charge": 0, "energy_eV": 5.65, "by_charge_with_fermi_level_at_valence_band_top_eV": {"+4": -4.09, "+2": -0.56, "0": 5.65}}, "rev-vdW-DF2": {"program": "VASP, shifted towards our DFT code", "charge": 0, "energy_eV": 5.75}, "agreement": {"on_the_sign": "they agree", "spread_eV": 0.13, "spread_as_percent_of_the_mean_size": 2}}, "explaining_quantities": {"about": "These are for the first supercell, and the charges that came out stable, except those whose energy is only an estimate. Each functional relaxes from the last one's structure, and stops once it's predicted to gain under 8 meV more (16 in r²SCAN, after its first step), so distances may be a few hundredths of an Å off its own minimum, or still the last one's. One k-point can split bonds that should be equal, by as much as 6% for a soft centre in a narrow gap, and so a splitting of that size doesn't show a real distortion. A guest's move off its site may be false too. Orbitals are Kohn–Sham ones at the supercell's one k-point, which misses the band edges, and count from that functional's own valence-band top with no correction for the cell's charge, so they aren't transition levels. The nearest atoms needn't all be bonded.", "host_band_edges_on_r²SCAN's_structure_with_the_mean_potentials_aligned": {"r²SCAN": {"valence_band_top_eV": 0.0, "conduction_band_bottom_eV": 5.5}, "HSE06": {"valence_band_top_eV": -0.74, "conduction_band_bottom_eV": 5.89}}, "host_static_permittivity_in_r²SCAN_principal_values": [11.8, 12.6, 12.6], "r²SCAN": {"moments_and_shares": "within VASP's atomic spheres", "by_charge": {"+4": {"nearest_atoms_Å": {"O": [2.07, 2.07, 2.07, 2.07, 2.07, 2.08]}, "largest_move_of_a_host_atom_Å": 0.31, "the_cell's_moment_μB": 0, "highest_filled_orbital": {"eV": -0.19, "percent_on_the_guest": 0}, "lowest_empty_orbital": {"eV": 2.59, "percent_on_the_guest": 51}}, "+3": {"nearest_atoms_Å": {"O": [2.08, 2.08, 2.08, 2.08, 2.37, 2.37]}, "largest_move_of_a_host_atom_Å": 0.29, "the_cell's_moment_μB": 1, "moment_on_the_guest_μB": 0.51, "highest_filled_orbital": {"eV": 0.95, "percent_on_the_guest": 46}, "lowest_empty_orbital": {"eV": 2.21, "percent_on_the_guest": 52}}, "+2": {"nearest_atoms_Å": {"O": [2.07, 2.08, 2.08, 2.08]}, "largest_move_of_a_host_atom_Å": 0.29, "the_cell's_moment_μB": 0, "highest_filled_orbital": {"eV": 1.4, "percent_on_the_guest": 50}, "lowest_empty_orbital": {"eV": 3.62, "percent_on_the_guest": 56}}, "0": {"nearest_atoms_Å": {"O": [2.07, 2.07], "F": [2.58, 2.59]}, "largest_move_of_a_host_atom_Å": 0.33, "the_cell's_moment_μB": 0, "highest_filled_orbital": {"eV": 1.93, "percent_on_the_guest": 66}, "lowest_empty_orbital": {"eV": 5.57, "percent_on_the_guest": 1}}}}, "HSE06": {"moments_and_shares": "Hirshfeld's and Voronoi's, in our DFT code", "by_charge": {"+4": {"nearest_atoms_Å": {"O": [2.04, 2.04, 2.04, 2.04, 2.04, 2.05]}, "largest_move_of_a_host_atom_Å": 0.34, "the_cell's_moment_μB": 0, "highest_filled_orbital": {"eV": -0.19, "percent_on_the_guest": 0}, "lowest_empty_orbital": {"eV": 4.3, "percent_on_the_guest": 44}}, "+2": {"nearest_atoms_Å": {"O": [2.05, 2.05, 2.05, 2.05]}, "largest_move_of_a_host_atom_Å": 0.31, "the_cell's_moment_μB": 0, "highest_filled_orbital": {"eV": 1.47, "percent_on_the_guest": 45}, "lowest_empty_orbital": {"eV": 5.32, "percent_on_the_guest": 49}}, "0": {"nearest_atoms_Å": {"O": [2.05, 2.05], "F": [2.59, 2.59]}, "largest_move_of_a_host_atom_Å": 0.33, "the_cell's_moment_μB": 0, "highest_filled_orbital": {"eV": 2.17, "percent_on_the_guest": 60}, "lowest_empty_orbital": {"eV": 6.67, "percent_on_the_guest": 1}}}}, "DD-RSH-CAM": {"moments_and_shares": "Hirshfeld's and Voronoi's, in our DFT code", "by_charge": {"+4": {"nearest_atoms_Å": {"O": [2.02, 2.02, 2.03, 2.03, 2.03, 2.03]}, "largest_move_of_a_host_atom_Å": 0.36, "the_cell's_moment_μB": 0, "highest_filled_orbital": {"eV": -0.18, "percent_on_the_guest": 0}, "lowest_empty_orbital": {"eV": 6.54, "percent_on_the_guest": 44}}, "+2": {"nearest_atoms_Å": {"O": [2.04, 2.04, 2.04, 2.04]}, "largest_move_of_a_host_atom_Å": 0.32, "the_cell's_moment_μB": 0, "highest_filled_orbital": {"eV": 1.45, "percent_on_the_guest": 45}, "lowest_empty_orbital": {"eV": 7.61, "percent_on_the_guest": 49}}, "0": {"nearest_atoms_Å": {"O": [2.05, 2.05], "F": [2.59, 2.59]}, "largest_move_of_a_host_atom_Å": 0.34, "the_cell's_moment_μB": 0, "highest_filled_orbital": {"eV": 2.65, "percent_on_the_guest": 62}, "lowest_empty_orbital": {"eV": 8.59, "percent_on_the_guest": 1}}}}}, "structure": {"host": {"relaxed_in": "r²SCAN", "relaxed_by": "our DFT code", "cell": {"a": 3.796, "c": 18.899}, "sites": [["Y", "6c", 0, 0, 0.2415], ["O", "6c", 0, 0, 0.1213], ["F", "6c", 0, 0, 0.3695]], "starting_structure": "a measured one from the Crystallography Open Database"}, "defect_in_r²SCAN": {"supercell_vectors_Å": [[7.592, -6.575, 0.0], [-7.592, -2.192, 6.3], [-1.898, -7.671, -6.3]], "the_16_nearest_atoms_from_the_guest_by_charge_Å": {"+4": [["O", 0.0, -1.88, -0.86], ["O", 1.63, 0.95, -0.86], ["O", 0.0, 1.89, 0.86], ["O", -1.63, -0.94, 0.86], ["O", -1.64, 0.95, -0.85], ["O", 1.64, -0.95, 0.86], ["F", 0.01, 0.0, 2.72], ["F", -0.01, 0.0, -2.73], ["Y", 2.0, -1.16, -1.66], ["Y", -2.01, 1.16, 1.66], ["Y", 2.01, 1.16, 1.67], ["Y", -2.02, -1.16, -1.67], ["Y", 0.0, 2.33, -1.67], ["Y", 0.0, -2.33, 1.67], ["O", 3.75, 2.16, 0.83], ["O", 0.0, 4.33, -0.84]], "+3": [["O", -1.66, -0.93, 0.83], ["O", 1.66, 0.93, -0.83], ["O", 0.02, -1.91, -0.83], ["O", -0.02, 1.91, 0.83], ["O", -1.88, 1.1, -0.93], ["O", 1.88, -1.09, 0.93], ["F", -0.06, 0.03, -2.7], ["F", 0.06, -0.02, 2.7], ["Y", -2.02, -1.1, -1.63], ["Y", 2.02, 1.1, 1.63], ["Y", 0.05, -2.3, 1.64], ["Y", -0.05, 2.3, -1.64], ["Y", 2.04, -1.18, -1.59], ["Y", -2.04, 1.18, 1.59], ["O", -0.01, -4.33, 0.83], ["O", 0.01, 4.33, -0.83]], "+2": [["O", 1.69, 0.91, -0.8], ["O", -1.69, -0.91, 0.79], ["O", 0.05, -1.91, -0.81], ["O", -0.05, 1.92, 0.8], ["O", 2.07, -1.22, 0.99], ["O", -2.07, 1.22, -1.0], ["F", 0.11, -0.07, 2.69], ["F", -0.11, 0.07, -2.7], ["Y", 2.02, 1.02, 1.6], ["Y", 0.12, -2.26, 1.6], ["Y", -2.02, -1.02, -1.61], ["Y", -0.12, 2.26, -1.61], ["Y", -2.07, 1.19, 1.5], ["Y", 2.07, -1.19, -1.51], ["O", -0.01, -4.32, 0.82], ["F", -1.92, -3.14, 2.41]], "0": [["O", 0.0, 0.01, 2.07], ["O", 0.0, -0.01, -2.07], ["F", 2.17, -1.24, 0.65], ["F", -2.15, 1.26, -0.68], ["F", -2.19, -1.23, 0.66], ["F", 2.17, 1.26, -0.69], ["F", -0.01, -2.52, -0.67], ["F", 0.03, 2.52, 0.65], ["Y", -1.99, 1.15, 1.68], ["Y", -0.01, -2.3, 1.69], ["Y", 2.0, 1.15, 1.68], ["Y", 1.99, -1.15, -1.7], ["Y", -2.0, -1.14, -1.7], ["Y", 0.01, 2.3, -1.7], ["O", 1.87, -3.3, 2.3], ["O", -1.9, 3.29, 2.3]]}}}, "notes": {"on all the methods": ["Charges from +4 to 0 were calculated, in a supercell of 66 atoms whose images lie 10.0 Å apart. There, at one mean-value k-point, away from Γ, VASP relaxed 146 defect structures with PBEsol, and then, with r²SCAN, the best at each charge that the defect held. A relaxation stops, often at its first step in the second functional, once it is predicted to gain under 4 meV more in the first or 8 meV in the second (16 after its first step), and that gain is counted. One that runs out of steps may have up to 50 meV left. The size correction (after Kumagai and Oba) uses a static permittivity of 11.8 to 12.6 by axis. Of the structures in PBEsol, 120 began from random places, at charges of +4, +3, +2, +1 and 0. An earlier best structure at each such charge was also relaxed further in PBEsol, towards a tolerance of 0.2 meV. Where PBEsol left other forms near the best there, the lowest few were relaxed in r²SCAN too. Last, nine in PBEsol began from the best structure of a nearby charge. That stage found no clearly lower state that is counted.", "No charge more positive than +4 was calculated, though it may reach one, so a level may be missing, and the formation energy too high.", "Only its likeliest places and some random ones were calculated, so a lower one may have been missed.", "A guest that takes a host atom's site, and leaves that atom between the others, can count as this defect too, but the search often misses such forms. The values aren't compared with those of the two as separate defects, which may cost less.", "Only the nearest neighbours are listed, so longer bonds may be left out.", "Every value leaves out spin–orbit coupling, which in r²SCAN hardly changes the host's gap. It is strong in the 5d shell of Pt, so any level or spin that involves that shell is less sure.", "The host was relaxed with its symmetry kept. On a coarser k-mesh that both codes took, VASP's gap with the supercell's PAW files differs from our DFT code's in HSE06 by −0.002 eV (+0.0%), and in DD-RSH-CAM by +0.013 eV (+0.2%).", "DD-RSH-CAM's share of exact exchange comes from the electronic permittivity in r²SCAN, and wasn't made self-consistent. Fitted to the screening in the random-phase approximation on r²SCAN's bands, its inverse range is 1.47 Å⁻¹.", "The search can still miss a lower structure. In 91 settled defects of a random sample, twelve further random starting structures at each charge that they held lowered the least energy at some Fermi level by over 0.1 eV in 11, in r²SCAN's first supercell. The median of those falls was 0.4 eV (17% of the gap), and the largest 1.9 eV. Counting unstable charges too, 27 of 424 states fell by over 0.1 eV. This record's search had one more round than was tested there, and how often that still misses a structure wasn't measured.", "To scale any error here, 0.1 eV is 1.5% of this crystal's gap in HSE06. The tests and other runs of ours that the methods' notes cite mostly used earlier builds of the programs."], "on r²SCAN": ["Aligned by the mean electrostatic potential, HSE06's valence-band top lies 0.74 eV below r²SCAN's, and its conduction-band bottom 0.39 eV above r²SCAN's, whose gap is 5.50 eV with the supercell's settings. Unless it is said below, a deep level stays put while those edges move, so its depth changes by that edge's shift.", "With r²SCAN, VASP also relaxed the states that are stable or nearly so in a larger supercell, of 132 atoms whose images lie 12.8 Å apart, and corrected them likewise. That changed their energies by −0.35 eV at +4, −0.13 eV at +3, −0.10 eV at +2, +0.01 eV at +1 and +0.02 eV at 0. The results include those changes, while the structures and the relaxation that follows a capture are the first cell's. Any other charge takes the change of the nearest one that was repeated. Counting from the valence-band top, the first cell alone gave (+4/+3) at 1.47 eV; (+3/+2) at 1.72 eV; (+2/0) at 2.94 eV. A still larger cell might move (+4/+3) by up to as much again, either way.", "The level (+2/0) takes more than one electron at once (negative U), and there the charge +1 lies 0.23 eV higher.", "At a charge of +4, it has 6 O at 2.07 Å. At a charge of +3, with one unpaired electron and 49% of the atoms' spin on one Pt, it has 6 O at 2.08 to 2.37 Å. At a charge of +2, it has 4 O at 2.08 Å. At a charge of 0, it has 2 O at 2.07 Å.", "At a charge of +2 the defect can capture an electron from the conduction-band bottom, which frees 3.40 eV. The atoms then rearrange, by 52.2 amu^½ Å in mass-weighted distance, and give 1.74 eV to phonons, so the emission peaks at 1.66 eV. Of that relaxation, 0.45 eV is the correction for the cell's size, mostly for the ions' polarisation beyond it. The motion and its forces are only those within the cell. An atom moves by 1.5 Å or more, even to the nearest copy of the final structure. Any error in HSE06's gap passes into these energies. This capture is at the level (+2/+1), 3.24 eV above the valence-band top and 3.40 eV below the conduction-band bottom. That isn't among the levels above, since the state at a charge of +1 misses being stable by 0.23 eV where it comes nearest. In that state, with one unpaired electron and 71% of the atoms' spin on one Pt, it has 2 O at 2.07 Å and 6 F at 2.47 to 2.51 Å. One pair of parabolas doesn't describe so long a move, so the phonons' energy, the Huang–Rhys factor and the barrier can't be trusted. This isn't the light of a transition within Pt's own d or f shells, which wasn't calculated. The electron is taken from its band's edge, though by this method it first traps itself in this crystal, by perhaps 0.66 eV, which would lower the zero-phonon line by as much. In our tests of an earlier version of this method in GaN, emission peaks were 0.15 to 0.9 eV too low, or 4 to 26% of its gap.", "Where Pt has a partly filled d or f shell, its levels are less sure, since r²SCAN misplaces such a shell. No run was made at a negative charge, since the search stops where PBEsol shows no level of the defect's own for more electrons, so such a state isn't ruled out.", "With the Fermi level less than 0.92 eV above the valence-band top its energy is below zero, so it would form until it had pushed the Fermi level back.", "The size correction reaches 3.7 eV in the first supercell, so the energy at a charge of +4 and +3 is less sure. The charge +3 is stable by only 0.04 eV, which is within this method's error, so it may not be stable at all. HSE06 often makes so wide a gap too narrow, by a few tenths of an eV or, in the widest, by over 2 eV, so levels may lie further from one edge or both than is given, and one just inside the true gap may be missed. The edges' error also passes into the formation energies of charged states, and of those with a shallow or localised carrier.", "The chemical potentials rest on energies at 0 K in r²SCAN, by our DFT code, of the elements, the host and any competing phases, each relaxed within its symmetry and searched for lower magnetic states in small cells. Those phases were picked from lists of known and predicted crystals by earlier calculations and learned potentials' estimates, so one may have been missed. Unmeasured cells that seem to be only the host with a little of the guest weren't counted."], "on HSE06": ["Our DFT code then relaxed the perfect cell and five of the defect's structures in HSE06, on the same lattice. The perfect cell's atoms moved by up to 0.01 Å, which gained 0.02 eV, and the defect's structures were given the same moves beforehand. The valence-band top and the gap of 6.64 eV are HSE06's by our DFT code for the crystal's own cell, whose atoms were relaxed likewise, but on a k-mesh and with its symmetry kept. That hardly changed the gap.", "At each structure's end our DFT code searched for a lower electronic state, with the net spin free. The atoms were held in that search, so it can miss a state that is lower only once they have moved. For the states that count it found none more than 0.03 eV lower.", "With r²SCAN, VASP also relaxed the states that are stable or nearly so in a larger supercell, of 132 atoms whose images lie 12.8 Å apart, and corrected them likewise. That changed their energies by −0.35 eV at +4, −0.13 eV at +3, −0.10 eV at +2, +0.01 eV at +1 and +0.02 eV at 0. HSE06 wasn't run in that cell, and its energies at those charges are given the same changes. A still larger cell might move a level by up to as much again, either way. Any other charge takes the change of the nearest one that was repeated.", "As the Fermi level rises through the gap, the defect's charge goes from +4 to +2, then 0. (+4/+2) lies 1.76 eV above the valence-band top and 4.88 eV below the conduction-band bottom. It takes more than one electron at once, but there the charge +3 lies 0.10 eV higher, so near that a negative U isn't shown. (+2/0) lies 3.11 eV above the valence-band top and 3.53 eV below the conduction-band bottom. It takes more than one electron at once (negative U), and there the charge +1 lies 0.29 eV higher. No negative state was found to be stable in the gap.", "Counting from the valence-band top, the study from r²SCAN's energies, in the same gap, has (+4/+3) at 1.68 eV; (+3/+2) at 1.76 eV; (+2/0) at 3.01 eV.", "At a charge of +4, it has 6 O at 2.04 Å. At a charge of +2, it has 4 O at 2.05 Å. At a charge of 0, it has 2 O at 2.05 Å.", "The defect's own relaxation in HSE06 gained 0.05 eV at +4, 0.03 eV at +3, 0.02 eV at +2, 0.01 eV at +1 and 0.01 eV at 0.", "The following capture's numbers are only for information, and aren't settled, since one of its two states isn't counted as stable. At a charge of +1 the defect can capture a hole from the valence-band top, which frees 3.40 eV. The atoms then rearrange, by 52.3 amu^½ Å in mass-weighted distance, and give 2.70 eV to phonons, so the emission peaks at 0.70 eV. Of that relaxation, 0.58 eV is the correction for the cell's size, mostly for the ions' polarisation beyond it. The motion and its forces are only those within the cell. An atom moves by 1.5 Å or more, even to the nearest copy of the final structure. Any error in HSE06's gap passes into these energies. So this capture's relaxation probably includes a step from one well to another, which one pair of parabolas doesn't describe, and no phonon energy, Huang–Rhys factor, barrier or width is given. This capture is at the level (+2/+1), 3.40 eV above the valence-band top and 3.24 eV below the conduction-band bottom. That isn't among the levels above, since the state at a charge of +1 misses being stable by 0.29 eV where it comes nearest. In that state, with one unpaired electron and 68% of the atoms' spin on one Pt, it has 2 O at 2.06 Å and 6 F at 2.47 to 2.51 Å.", "Where Pt has a partly filled d or f shell, its levels are less sure, since its starting structures and spins come from semilocal functionals, and a hybrid too can misplace such a shell. No run was made at a negative charge, since the search stops where PBEsol shows no level of the defect's own for more electrons, so such a state isn't ruled out.", "HSE06 often makes so wide a gap too narrow, by a few tenths of an eV or, in the widest, by over 2 eV, so levels may lie further from one edge or both than is given, and one just inside the true gap may be missed."], "on DD-RSH-CAM": ["Our DFT code then relaxed the perfect cell and five of the defect's structures in DD-RSH-CAM, on the same lattice. The perfect cell's atoms moved by up to 0.01 Å, which gained 0.02 eV, and the defect's structures were given the same moves beforehand. The valence-band top and the gap of 8.52 eV are DD-RSH-CAM's by our DFT code for the crystal's own cell, whose atoms were relaxed likewise, but on a k-mesh and with its symmetry kept. That hardly changed the gap. DD-RSH-CAM's share of exact exchange falls from 100% at short range to 31% at long range, which is the inverse of the crystal's electronic permittivity, and is half way between at 0.3 Å.", "At each structure's end our DFT code searched for a lower electronic state, with the net spin free. The atoms were held in that search, so it can miss a state that is lower only once they have moved. For the states that count it found none more than 0.03 eV lower.", "With r²SCAN, VASP also relaxed the states that are stable or nearly so in a larger supercell, of 132 atoms whose images lie 12.8 Å apart, and corrected them likewise. That changed their energies by −0.35 eV at +4, −0.13 eV at +3, −0.10 eV at +2, +0.01 eV at +1 and +0.02 eV at 0. DD-RSH-CAM wasn't run in that cell, and its energies at those charges are given the same changes. A still larger cell might move a level by up to as much again, either way. Any other charge takes the change of the nearest one that was repeated.", "As the Fermi level rises through the gap, the defect's charge goes from +4 to +2, then 0. (+4/+2) lies 2.86 eV above the valence-band top and 5.67 eV below the conduction-band bottom. It takes more than one electron at once (negative U), and there the charge +3 lies 0.12 eV higher. (+2/0) lies 4.31 eV above the valence-band top and 4.21 eV below the conduction-band bottom. It takes more than one electron at once (negative U), and there the charge +1 lies 0.13 eV higher. No negative state was found to be stable in the gap.", "Counting from the valence-band top, the study from r²SCAN's energies, in HSE06's gap of 6.6 eV, has (+4/+3) at 1.68 eV; (+3/+2) at 1.76 eV; (+2/0) at 3.01 eV. That puts (+4/+3) 4.95 eV, (+3/+2) 4.88 eV and (+2/0) 3.63 eV below HSE06's conduction-band bottom.", "At a charge of +4, it has 6 O at 2.03 Å. At a charge of +2, it has 4 O at 2.04 Å. At a charge of 0, it has 2 O at 2.05 Å.", "The defect's own relaxation in DD-RSH-CAM gained 0.18 eV at +4, 0.10 eV at +3, 0.07 eV at +2, 0.03 eV at +1 and 0.03 eV at 0.", "The following capture's numbers are only for information, and aren't settled, since one of its two states isn't counted as stable. At a charge of +1 the defect can capture an electron from the conduction-band bottom, which frees 4.34 eV. The atoms then move, by 2.3 amu^½ Å in mass-weighted distance, and give 1.36 eV to phonons, so the emission peaks at 2.98 eV. Of that relaxation, 0.49 eV is the correction for the cell's size, mostly for the ions' polarisation beyond it. The motion and its forces are only those within the cell. By the forces that set off that motion, the phonons' mean energy is 57 meV, and so the Huang–Rhys factor is 24. That makes the band 0.65 eV wide at half its height in the cold, and 0.73 eV at 300 K. The two states' parabolas cross 1.6 eV up, which is the classical barrier to capture without light. Any error in DD-RSH-CAM's gap passes into these energies. This capture is at the level (+1/0), 4.19 eV above the valence-band top and 4.34 eV below the conduction-band bottom. That isn't among the levels above, since the state at a charge of +1 misses being stable by 0.13 eV where it comes nearest. In that state, with one unpaired electron and 74% of the atoms' spin on one Pt, it has 2 O at 2.06 Å and 4 F at 2.47 to 2.49 Å.", "Where Pt has a partly filled d or f shell, its levels are less sure, since its starting structures and spins come from semilocal functionals, and a hybrid too can misplace such a shell. No run was made at a negative charge, since the search stops where PBEsol shows no level of the defect's own for more electrons, so such a state isn't ruled out.", "In our tests on oxides of Zn, Cd or main-group metals, DD-RSH-CAM's gap was usually wider than the measured one, in nine of them by 0.7 eV on average. So this gap may be too wide, and levels may lie nearer one edge or both than is given."]}, "run_times": ["HSE06 single point, with a search for lower states, in our DFT code, 2 runs (66 to 67 atoms): 214 to 251 s each on 8 vCPUs (AMD EPYC).", "HSE06 relaxation, with a search for lower states, in our DFT code, 7 runs (66 to 67 atoms): 174 to 1,241 s each on 8 vCPUs (AMD EPYC, Intel Xeon).", "HSE06 band edges of the host in our DFT code (6 atoms): 12 s on 16 vCPUs (AMD EPYC).", "HSE06 relaxation of the host's own cell in our DFT code (6 atoms): 43 s on 8 vCPUs (AMD EPYC).", "HSE06 band edges of the host in our DFT code (6 atoms): 22 s on 8 vCPUs (AMD EPYC).", "DD-RSH-CAM single point, with a search for lower states, in our DFT code, 2 runs (66 to 67 atoms): 287 to 415 s each on 8 vCPUs (AMD EPYC).", "DD-RSH-CAM relaxation, with a search for lower states, in our DFT code, 6 runs (66 to 67 atoms): 368 to 1,785 s each on 8 vCPUs (AMD EPYC, Intel Xeon).", "DD-RSH-CAM band edges of the host in our DFT code (6 atoms): 27 s on 16 vCPUs (AMD EPYC).", "DD-RSH-CAM relaxation of the host's own cell in our DFT code (6 atoms): 59 s on 8 vCPUs (AMD EPYC).", "DD-RSH-CAM band edges of the host in our DFT code (6 atoms): 104 s on 8 vCPUs (Intel Xeon).", "HSE06 single point of a reference in our DFT code (1 atoms): 17 s on 8 vCPUs (AMD EPYC).", "r²SCAN single point, with a search for lower states, in our DFT code, 5 runs (66 to 67 atoms): 31 to 64 s each on 8 vCPUs (AMD EPYC, Intel Xeon).", "r²SCAN single point of a reference in our DFT code (1 atoms): 3 s on 8 vCPUs (AMD EPYC).", "G₀W₀ of the host in our DFT code (6 atoms): 42 s on 16 vCPUs (AMD EPYC).", "G₀W₀ of a doped supercell in our DFT code, 3 runs (67 atoms): 64 to 86 s each on 16 vCPUs (AMD EPYC, Intel Xeon)."]}